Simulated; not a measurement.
{"material": "amorphous SiO₂/largely crystalline HfO₂ with an oxide layer of 75% Po and 25% In", "family": "dipole layers between amorphous silica and largely crystalline hafnia", "design": {"dopant": "Po", "codopant": "In", "share": 25}, "added_cations_1e14_per_cm2": {"In": 1.81, "Po": 5.44}, "method": "Learned potentials made this structure. NEP89 quenched the two films, and PET-MAD relaxed them, and then, with every mass set to 25 u, melted the middle of the stack at 5000 K, held it at 3200 K for 4.5 ps, cooled it to 1400 K in 9 ps and then to 100 K, and relaxed it. r²SCAN at 500 eV (PAW, Γ point, dipole correction) then relaxed it for up to 12 steps, towards 0.12 eV/Å. Atoms tagged 0 stayed where the potentials put them, and those tagged 2 moved as one body. The undoped stacks' and crystalline oxides' values were calculated beforehand in the DFT code, with the same PAW files. A threshold shift is the vacuum step of a blank, which is the same stack with a layer of HfO₂, less this stack's.", "check_against_measurements": "This method missed its check: for six elements, differences between mean shifts were 0.32 V off, where 0.25 was allowed and predicting no change gives 0.44. That supports a large change's direction, and not its size. The other quantities are unchecked. No measured shift was compared for In. No measured shift was compared for Po.", "limits": "There is no silicon channel, gate metal or fixed charge, and the layer was put at the interface by hand. The potentials have no explicit long-range electrostatics. PET-MAD's energies favour large dipoles more than r²SCAN's do, so it probably exaggerates differences between layers. The slab's free faces can set its gap. The melt's height is fixed by an assumed volume for each oxide, which the added thickness mostly repeats.", "note": "This is one small glass. Its step scatters from glass to glass by 0.6 to 1.2 V, depending on the layer, so only the mean of many is a prediction. A state's shares are as the DFT code divides it among the atoms, and another division would give other shares.", "zero_of_the_shifts": "The blank only adds HfO₂ to HfO₂, which should shift nothing, yet its vacuum step lies 0.26 ± 0.05 V from that of the stack with no layer, for an unknown cause. So the zero of these shifts is unsure by about that much, and those from the blank were mostly more negative than the measured ones.", "threshold_shift_of_all_cells_V": {"mean": -0.716, "standard_error": 0.068, "cells": 125, "mean_from_the_stack_with_no_layer": -0.455}, "r2SCAN": {"vacuum_step_hafnia_less_silica_eV": -1.492, "slab_gap_eV": 3.463, "highest_filled_state_shares": {"O": 0.86, "Si": 0.01, "Hf": 0.01, "Po": 0.11, "In": 0.01}, "lowest_empty_state_shares": {"O": 0.5, "Si": 0.02, "Hf": 0.03, "Po": 0.43, "In": 0.02}, "threshold_shift_V": -0.431, "largest_force_left_eV_per_angstrom": 0.102, "dopants": {"In": {"effective_coordination_number": 5.52, "oxygen_bond_angstrom": 2.178, "share_of_its_oxygens_on_Si": 0.09, "share_of_its_oxygens_on_Hf": 0.64}, "Po": {"effective_coordination_number": 3.74, "oxygen_bond_angstrom": 2.091, "share_of_its_oxygens_on_Si": 0.38, "share_of_its_oxygens_on_Hf": 0.43}}, "Si_O_Si_bridges": 44, "oxygens_on_one_Si": 9, "O_O_bonds": 0}, "structure_from_the_learned_potentials": {"cell_angstrom": [10.5, 10.5, 29.0], "elements": "O O O O O Si O Si O O O O Si O Si O Si O Si O O O O Si O Si Si Si O Si O O O Si O Si Si O Si Si O O Si O O Si O Si O O O O O O O Si Si O O O O Si O O O O O O Si O O Si O O O O Hf O Hf Hf Hf Hf O O O O O O O Hf O O O O O O Hf O Hf Hf O O O O O O Hf O O O O Hf O Hf O O O Hf O Hf O O O O Hf O O O O O Hf Hf Hf O O Hf Hf O O Hf O Hf Hf Hf O Po O Po O O O O Po O In In O Po O O O Po O O Po O O", "tags": "11101000101010011001111111101001000111111101001000110011101000000100001011211122222121222121112122121111212211212121222222112212221211111211211211111111111111111111111", "positions_angstrom": [[5.18, 2.994, 12.0], [2.469, 7.752, 9.733], [7.108, 8.69, 11.489], [7.817, 4.798, 7.811], [2.69, 3.35, 11.757], [1.522, 1.25, 6.06], [5.402, 3.393, 7.554], [4.64, 0.647, 6.192], [5.737, 0.358, 12.475], [2.52, 8.545, 5.24], [4.229, 4.287, 9.672], [1.077, 5.396, 6.541], [4.421, 0.462, 9.243], [9.558, 6.74, 7.772], [8.636, 4.002, 6.655], [9.447, 0.996, 9.033], [2.292, 6.594, 10.86], [3.071, 0.876, 5.946], [10.462, 2.067, 8.414], [5.851, 7.557, 13.573], [1.206, 6.736, 12.034], [7.902, 6.88, 9.763], [10.454, 0.821, 11.488], [0.424, 4.363, 10.287], [6.116, 7.401, 16.441], [0.204, 7.841, 12.87], [6.568, 10.192, 11.26], [1.106, 8.886, 5.958], [2.292, 1.432, 16.438], [4.436, 5.568, 5.559], [0.708, 10.421, 5.498], [7.867, 0.644, 11.056], [4.964, 9.688, 5.558], [10.241, 6.297, 6.353], [1.336, 2.779, 5.455], [1.937, 6.089, 14.758], [4.015, 3.164, 10.845], [0.688, 2.942, 9.56], [1.429, 3.563, 12.796], [9.345, 0.25, 10.469], [3.772, 6.341, 11.524], [9.55, 4.948, 9.722], [2.011, 4.146, 6.087], [9.329, 9.143, 10.194], [1.316, 8.785, 7.584], [4.153, 4.334, 8.039], [1.095, 2.176, 13.551], [5.995, 3.208, 6.03], [0.04, 7.7, 5.575], [4.352, 5.691, 7.18], [1.704, 5.32, 10.004], [0.701, 7.112, 14.429], [7.597, 3.036, 5.924], [9.241, 5.176, 5.686], [3.011, 10.185, 9.17], [5.446, 1.811, 13.147], [8.434, 7.958, 10.882], [9.753, 3.099, 7.396], [5.563, 10.136, 10.006], [5.626, 4.54, 5.165], [3.855, 8.33, 7.479], [4.02, 8.399, 5.85], [4.667, 7.1, 5.113], [5.421, 1.825, 5.426], [1.115, 1.322, 7.605], [3.991, 1.775, 10.053], [2.792, 3.655, 7.44], [5.012, 0.698, 7.776], [2.661, 8.774, 8.502], [3.067, 4.83, 5.045], [6.695, 2.281, 14.04], [8.626, 5.834, 8.741], [7.462, 5.588, 18.171], [1.724, 8.331, 16.953], [2.191, 2.052, 23.953], [0.514, 3.073, 18.005], [3.802, 9.637, 19.802], [5.676, 5.643, 20.225], [7.44, 8.45, 23.526], [2.189, 5.864, 22.431], [0.44, 8.451, 23.529], [0.44, 3.2, 23.529], [7.44, 6.977, 22.138], [9.45, 8.484, 19.595], [0.439, 9.702, 21.944], [3.495, 3.242, 18.062], [0.441, 1.728, 22.139], [5.691, 7.305, 23.953], [0.441, 4.452, 21.946], [5.711, 6.793, 18.276], [9.188, 9.744, 23.9], [2.14, 5.65, 16.306], [7.625, 0.548, 18.285], [7.499, 5.447, 14.762], [9.189, 2.052, 23.952], [9.225, 0.376, 20.42], [3.941, 8.45, 23.53], [7.439, 1.727, 22.138], [0.216, 8.908, 15.794], [5.689, 5.864, 22.431], [0.382, 5.995, 18.439], [1.998, 8.438, 19.695], [3.846, 0.497, 18.323], [4.01, 1.522, 13.949], [2.19, 7.303, 23.955], [9.105, 5.596, 20.273], [5.689, 0.614, 22.428], [9.19, 7.303, 23.954], [9.114, 3.114, 19.591], [1.965, 10.085, 14.509], [3.938, 4.45, 21.948], [0.383, 4.33, 19.709], [7.439, 9.701, 21.943], [9.208, 1.876, 17.809], [3.938, 9.7, 21.945], [7.142, 9.988, 15.132], [2.187, 9.745, 23.903], [2.189, 0.615, 22.429], [0.44, 6.978, 22.14], [9.19, 0.615, 22.427], [5.69, 2.054, 23.953], [5.689, 4.496, 23.905], [4.25, 8.158, 18.597], [2.237, 5.677, 20.218], [7.44, 3.199, 23.529], [3.94, 1.728, 22.14], [7.102, 8.001, 19.086], [3.94, 6.976, 22.142], [7.438, 4.451, 21.946], [2.187, 4.494, 23.906], [0.442, 9.735, 19.889], [9.19, 5.864, 22.43], [7.618, 9.767, 19.821], [0.356, 0.549, 18.398], [5.699, 0.03, 20.226], [2.284, 6.913, 18.27], [3.882, 4.362, 19.812], [9.189, 4.493, 23.902], [2.198, 0.448, 20.302], [7.367, 4.2, 19.691], [5.69, 9.745, 23.902], [2.034, 1.75, 18.573], [9.007, 6.878, 18.521], [3.94, 3.199, 23.53], [3.309, 6.829, 14.277], [4.811, 5.898, 13.304], [3.968, 5.685, 18.225], [3.708, 0.232, 15.677], [2.1, 3.139, 20.073], [9.776, 0.161, 16.156], [0.222, 4.09, 11.879], [1.101, 9.044, 12.176], [1.755, 0.403, 12.534], [5.033, 4.617, 15.48], [5.724, 1.63, 18.33], [6.956, 3.673, 15.728], [5.582, 3.085, 19.859], [3.386, 3.548, 16.043], [8.646, 2.369, 15.879], [9.849, 8.962, 13.952], [1.863, 4.655, 13.935], [7.482, 7.485, 14.977], [7.25, 3.094, 17.821], [9.296, 7.332, 12.101], [8.557, 0.703, 14.522], [4.983, 1.996, 16.316], [9.292, 7.738, 16.69]]}, "structure_after_r2SCAN": {"cell_angstrom": [10.5, 10.5, 29.0], "elements": "O O O O O Si O Si O O O O Si O Si O Si O Si O O O O Si O Si Si Si O Si O O O Si O Si Si O Si Si O O Si O O Si O Si O O O O O O O Si Si O O O O Si O O O O O O Si O O Si O O O O Hf O Hf Hf Hf Hf O O O O O O O Hf O O O O O O Hf O Hf Hf O O O O O O Hf O O O O Hf O Hf O O O Hf O Hf O O O O Hf O O O O O Hf Hf Hf O O Hf Hf O O Hf O Hf Hf Hf O Po O Po O O O O Po O In In O Po O O O Po O O Po O O", "tags": "11101000101010011001111111101001000111111101001000110011101000000100001011211122222121222121112122121111212211212121222222112212221211111211211211111111111111111111111", "positions_angstrom": [[5.152, 3.054, 11.964], [2.467, 7.751, 9.714], [7.08, 8.718, 11.478], [7.817, 4.798, 7.811], [2.651, 3.363, 11.714], [1.522, 1.25, 6.06], [5.402, 3.393, 7.554], [4.64, 0.647, 6.192], [5.708, 0.418, 12.459], [2.52, 8.545, 5.24], [4.223, 4.312, 9.664], [1.077, 5.396, 6.541], [4.384, 0.475, 9.228], [9.558, 6.74, 7.772], [8.636, 4.002, 6.655], [9.426, 1.011, 9.014], [2.264, 6.582, 10.807], [3.071, 0.876, 5.946], [10.462, 2.067, 8.414], [5.678, 7.708, 13.433], [1.176, 6.713, 11.974], [7.842, 6.888, 9.709], [10.328, 0.806, 11.517], [0.401, 4.366, 10.269], [5.969, 7.594, 16.231], [0.154, 7.858, 12.736], [6.504, 10.209, 11.248], [1.106, 8.886, 5.958], [2.151, 1.641, 16.24], [4.436, 5.568, 5.559], [0.708, 10.421, 5.498], [7.783, 0.673, 10.992], [4.964, 9.688, 5.558], [10.241, 6.297, 6.353], [1.336, 2.779, 5.455], [1.833, 6.137, 14.647], [3.988, 3.188, 10.82], [0.672, 2.929, 9.575], [1.392, 3.564, 12.757], [9.264, 0.264, 10.435], [3.74, 6.322, 11.463], [9.518, 4.949, 9.734], [2.011, 4.146, 6.087], [9.25, 9.168, 10.126], [1.316, 8.785, 7.584], [4.153, 4.334, 8.039], [1.044, 2.176, 13.481], [5.995, 3.208, 6.03], [0.04, 7.7, 5.575], [4.352, 5.691, 7.18], [1.668, 5.319, 9.938], [0.595, 7.146, 14.305], [7.597, 3.036, 5.924], [9.241, 5.176, 5.686], [2.974, 10.201, 9.156], [5.382, 1.875, 13.115], [8.373, 7.975, 10.811], [9.753, 3.099, 7.396], [5.48, 10.112, 10.018], [5.626, 4.54, 5.165], [3.855, 8.33, 7.479], [4.02, 8.399, 5.85], [4.667, 7.1, 5.113], [5.421, 1.825, 5.426], [1.115, 1.322, 7.605], [3.967, 1.791, 10.038], [2.792, 3.655, 7.44], [5.012, 0.698, 7.776], [2.661, 8.774, 8.502], [3.067, 4.83, 5.045], [6.627, 2.392, 14.003], [8.626, 5.834, 8.741], [7.309, 5.71, 17.924], [1.614, 8.467, 16.767], [2.016, 2.217, 23.731], [0.371, 3.243, 17.823], [3.605, 9.744, 19.598], [5.52, 5.799, 19.999], [7.266, 8.615, 23.304], [2.014, 6.028, 22.209], [0.265, 8.616, 23.307], [0.266, 3.364, 23.306], [7.266, 7.142, 21.916], [9.279, 8.657, 19.332], [0.265, 9.866, 21.722], [3.468, 3.275, 17.944], [0.266, 1.893, 21.917], [5.516, 7.47, 23.73], [0.266, 4.616, 21.724], [5.558, 6.913, 18.04], [9.013, 9.909, 23.678], [1.979, 5.725, 16.2], [7.472, 0.663, 18.062], [7.441, 5.65, 14.597], [9.014, 2.217, 23.73], [9.049, 0.54, 20.182], [3.766, 8.614, 23.308], [7.264, 1.892, 21.916], [0.113, 9.012, 15.578], [5.514, 6.028, 22.208], [0.219, 6.163, 18.251], [1.812, 8.591, 19.48], [3.628, 0.534, 18.062], [3.927, 1.598, 13.856], [2.015, 7.468, 23.733], [8.925, 5.763, 20.048], [5.514, 0.779, 22.206], [9.015, 7.468, 23.732], [8.967, 3.271, 19.422], [1.82, 10.149, 14.41], [3.763, 4.614, 21.725], [0.231, 4.504, 19.509], [7.265, 9.865, 21.72], [9.068, 2.011, 17.698], [3.763, 9.864, 21.723], [7.059, 10.141, 14.962], [2.013, 9.91, 23.681], [2.014, 0.779, 22.207], [0.265, 7.142, 21.917], [9.015, 0.78, 22.205], [5.515, 2.219, 23.731], [5.514, 4.66, 23.683], [4.078, 8.228, 18.45], [2.095, 5.839, 19.991], [7.265, 3.364, 23.307], [3.765, 1.892, 21.918], [6.941, 8.12, 18.871], [3.765, 7.141, 21.92], [7.263, 4.615, 21.723], [2.012, 4.659, 23.683], [0.269, 9.885, 19.68], [9.015, 6.029, 22.208], [7.456, 9.894, 19.6], [0.209, 0.706, 18.194], [5.517, 0.198, 19.973], [2.148, 7.028, 18.072], [3.748, 4.501, 19.625], [9.014, 4.658, 23.68], [2.033, 0.603, 20.083], [7.217, 4.361, 19.506], [5.516, 9.91, 23.68], [1.868, 1.908, 18.388], [8.841, 7.028, 18.29], [3.765, 3.364, 23.308], [3.217, 6.874, 14.206], [4.745, 6.002, 13.238], [3.834, 5.757, 17.983], [3.558, 0.364, 15.624], [1.937, 3.306, 19.878], [9.665, 0.248, 15.948], [0.184, 4.107, 11.856], [1.109, 9.026, 12.047], [1.656, 0.404, 12.457], [5.011, 4.715, 15.418], [5.571, 1.753, 18.2], [6.978, 3.906, 15.609], [5.456, 3.231, 19.717], [3.355, 3.673, 15.958], [8.608, 2.531, 15.748], [9.772, 9.02, 13.738], [1.831, 4.669, 13.878], [7.356, 7.702, 14.789], [7.109, 3.216, 17.67], [9.263, 7.305, 11.974], [8.462, 0.89, 14.398], [4.858, 2.015, 16.193], [9.126, 7.857, 16.454]]}, "run_times": ["melt and quench of 2 cells with the learned potential PET-MAD, 64 runs (167 atoms): 2,156 to 4,934 s each on 4 vCPUs (AMD EPYC, Intel Xeon).", "r²SCAN relaxation, 125 runs (167 atoms): 555 to 2,486 s each on 16 vCPUs (AMD EPYC, Intel Xeon).", "HSE06 single point, 4 runs (167 atoms): 668 to 1,699 s each on 16 vCPUs (AMD EPYC, Intel Xeon)."]}